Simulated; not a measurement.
{"formula": "Sc2AuSi2", "space_group": "P4/mbm", "property": "plasma frequency and Fermi velocity", "method": {"name": "r²SCAN", "program": "The DFT code and BoltzTraP2 26.3.1", "known_error": "In our tests on 28 metals, its plasma frequencies missed the measured ones by 13% in the median and were mostly too high, most of all in the magnets Fe and FeSn, at 1.7 and 2.6 times the measured."}, "notes": ["BoltzTraP2 interpolated the bands from 740 irreducible k-points. The sums over the Fermi surface are at 300 K, without spin–orbit coupling. The plasma frequency is Drude's, unscreened. All electrons are taken to have one mean free path λ, which isn't calculated. Correlations that make electrons heavier are left out."], "structure": {"cell": {"a": 6.532, "c": 4.084}, "sites": [["Sc", "4g", 0.1718, 0.6718, 0], ["Au", "2b", 0, 0, 0.5], ["Si", "4h", 0.3728, 0.8728, 0.5]], "relaxed_in": "r²SCAN", "starting_structure": "a calculated one from the Alexandria database"}, "values": {"plasma_frequency_eV": 3.48, "rms_fermi_velocity_1e5_m_per_s": 4.21, "resistivity_times_mean_free_path_1e-16_ohm_m2": 17.6, "lowest_plasma_frequency_eV": 3.33, "highest_plasma_frequency_eV": 3.55, "resistivity_times_mean_free_path_along_best_axis_1e-16_ohm_m2": 17.4, "resistivity_times_mean_free_path_along_worst_axis_1e-16_ohm_m2": 18.0}, "ground_state": {"method": "r²SCAN", "program": "dft", "energy_above_hull_meV_per_atom": 11, "magnetic_order": "none"}, "notes_on_the_results": {"notes": ["The plasma frequency is 3.55 eV in the ab plane and 3.33 along c, with a root mean square of 3.48. On their own k-mesh, these sums have 0.46 states per eV and atom at the Fermi level.", "The resistivity times λ is 17.4 × 10⁻¹⁶ Ω m² in the ab plane and 18.0 along c, with a harmonic mean of 17.6."]}, "run_times": {"this_property": ["r²SCAN single point with band energies (10 atoms, 250 k-points, bands at 54 k-points): 19 s on 4 vCPUs (AMD EPYC).", "r²SCAN single point with band energies, 6 runs (10 atoms, 250 k-points): from 8 s (bands at 120 k-points) to 18 s (bands at 740 k-points) on 16 vCPUs (AMD EPYC), summing to 71 s.", "BoltzTraP2, band interpolation and Boltzmann transport, 4 runs (10 atoms, 7 bands): from 3 s (54 irreducible k-points) to 6 s (740 irreducible k-points) on 4 vCPUs (AMD EPYC), summing to 17 s.", "Together these used 21 vCPU-minutes."]}}